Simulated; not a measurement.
{"formula": "Ba2VS3F2", "space_group": "Pnma", "property": "infrared spectrum", "method": {"name": "r²SCAN, from the harmonic vibrations at Γ and the Born charges, with those charges from Berry phases, and with the electronic permittivity in HSE06", "program": "dft", "known_error": "In our tests of r²SCAN on 200 measured infrared and Raman lines of 41 crystals, half of the frequencies were within 1.6% and nine in ten within 7%, soft ones worst, but no intensity was compared with a measurement; none of those tests was on a magnet."}, "notes": ["In our tests HSE06's electronic permittivity was 5% below the measured one in MnO, and 7 to 25% below PBEsol+U's in four oxides.", "By symmetry, the optical modes are 13Ag + 11B1g + 13B2g + 11B3g, seen in Raman spectra alone; 12B1u + 10B2u + 12B3u, seen in infrared spectra alone; and 11Au, seen in neither.", "Only a few kinds of bond are examined in naming a mode's motion, so it may also stretch others.", "The lines are at their harmonic, transverse frequencies. Stability away from Γ wasn't calculated. Intensities are areas, averaged over directions and for a mole of the formula as it's written. A relative one has the largest as 100, and is null where symmetry forbids the line. Brackets give the direction of the field that is absorbed. Only the main shares of the kinetic energy are given.", "The remaining notes are on the crystal's structure and ground state.", "r²SCAN can choose the wrong magnetic order, or give one to a crystal that really has none."], "caution": "The crystal's structure or ground state is in some doubt; see the notes after the results.", "structure": {"cell": {"a": 6.168, "b": 18.707, "c": 6.394}, "sites": [["Ba", "8d", 0.2489, 0.0784, 0.0027], ["V", "4c", 0.3369, 0.25, 0.4053], ["S", "4c", 0.2089, 0.25, 0.0739], ["S", "8d", 0.2494, 0.1446, 0.5198], ["F", "8d", -0.0002, 0.4999, 0.749]], "relaxed_in": "r²SCAN", "starting_structure": "a guess, made by putting other elements into another crystal's structure, and relaxing or resizing it with learned potentials"}, "values": {"infrared_active_lines": 34, "strongest_line_cm-1": 248, "its_intensity_km_per_mol": 666, "total_intensity_km_per_mol": 2495, "highest_polar_longitudinal_frequency_cm-1": 527, "lines": [{"frequency_cm-1": 34, "symmetry": "Au", "relative_intensity": null, "raman_active": false, "kinetic_energy": "Ba 80%"}, {"frequency_cm-1": 38, "symmetry": "B2u (∥ b)", "relative_intensity": 0, "raman_active": false, "kinetic_energy": "Ba 81%"}, {"frequency_cm-1": 55, "symmetry": "B2g", "relative_intensity": null, "raman_active": true, "kinetic_energy": "S 45%, V 30%, Ba 25%"}, {"frequency_cm-1": 57, "symmetry": "Ag", "relative_intensity": null, "raman_active": true, "kinetic_energy": "S 40%, V 30%, Ba 29%"}, {"frequency_cm-1": 65, "symmetry": "B3g", "relative_intensity": null, "raman_active": true, "kinetic_energy": "Ba 60%, S 35%"}, {"frequency_cm-1": 74, "symmetry": "B3u (∥ a)", "relative_intensity": 0, "raman_active": false, "kinetic_energy": "Ba 85%"}, {"frequency_cm-1": 76, "symmetry": "Au", "relative_intensity": null, "raman_active": false, "kinetic_energy": "Ba 88%"}, {"frequency_cm-1": 77, "symmetry": "B1g", "relative_intensity": null, "raman_active": true, "kinetic_energy": "S 41%, Ba 37%, V 22%"}, {"frequency_cm-1": 78, "symmetry": "B1u (∥ c)", "relative_intensity": 4, "raman_active": false, "kinetic_energy": "Ba 39%, S 30%, V 28%"}, {"frequency_cm-1": 83, "symmetry": "B1g", "relative_intensity": null, "raman_active": true, "kinetic_energy": "Ba 87%"}, {"frequency_cm-1": 84, "symmetry": "B3u (∥ a)", "relative_intensity": 3, "raman_active": false, "kinetic_energy": "S 38%, V 38%, Ba 21%"}, {"frequency_cm-1": 84, "symmetry": "B3g", "relative_intensity": null, "raman_active": true, "kinetic_energy": "Ba 97%"}, {"frequency_cm-1": 84, "symmetry": "Ag", "relative_intensity": null, "raman_active": true, "kinetic_energy": "Ba 62%, S 24%"}, {"frequency_cm-1": 84, "symmetry": "B2g", "relative_intensity": null, "raman_active": true, "kinetic_energy": "Ba 90%"}, {"frequency_cm-1": 86, "symmetry": "B1u (∥ c)", "relative_intensity": 0, "raman_active": false, "kinetic_energy": "Ba 84%"}, {"frequency_cm-1": 88, "symmetry": "B1u (∥ c)", "relative_intensity": 3, "raman_active": false, "kinetic_energy": "Ba 85%"}, {"frequency_cm-1": 89, "symmetry": "Au", "relative_intensity": null, "raman_active": false, "kinetic_energy": "Ba 75%, S 20%"}, {"frequency_cm-1": 89, "symmetry": "B1g", "relative_intensity": null, "raman_active": true, "kinetic_energy": "Ba 96%"}, {"frequency_cm-1": 94, "symmetry": "B2g", "relative_intensity": null, "raman_active": true, "kinetic_energy": "Ba 76%"}, {"frequency_cm-1": 95, "symmetry": "Ag", "relative_intensity": null, "raman_active": true, "kinetic_energy": "Ba 64%, S 19%"}, {"frequency_cm-1": 98, "symmetry": "B3u (∥ a)", "relative_intensity": 0, "raman_active": false, "kinetic_energy": "S 56%, V 37%"}, {"frequency_cm-1": 100, "symmetry": "Au", "relative_intensity": null, "raman_active": false, "kinetic_energy": "S 59%, Ba 29%"}, {"frequency_cm-1": 101, "symmetry": "B2u (∥ b)", "relative_intensity": 22, "raman_active": false, "kinetic_energy": "S 65%, Ba 24%"}, {"frequency_cm-1": 102, "symmetry": "Ag", "relative_intensity": null, "raman_active": true, "kinetic_energy": "Ba 36%, S 34%, V 28%"}, {"frequency_cm-1": 103, "symmetry": "B3g", "relative_intensity": null, "raman_active": true, "kinetic_energy": "S 55%, Ba 33%"}, {"frequency_cm-1": 114, "symmetry": "B2g", "relative_intensity": null, "raman_active": true, "kinetic_energy": "S 51%, Ba 34%, V 15%"}, {"frequency_cm-1": 120, "symmetry": "B1g", "relative_intensity": null, "raman_active": true, "kinetic_energy": "S 88%"}, {"frequency_cm-1": 125, "symmetry": "B1u (∥ c)", "relative_intensity": 0, "raman_active": false, "kinetic_energy": "S 60%, V 24%"}, {"frequency_cm-1": 127, "symmetry": "B3g", "relative_intensity": null, "raman_active": true, "kinetic_energy": "Ba 81%, S 19%"}, {"frequency_cm-1": 129, "symmetry": "B2u (∥ b)", "relative_intensity": 0, "raman_active": false, "kinetic_energy": "Ba 92%"}, {"frequency_cm-1": 131, "symmetry": "Ag", "relative_intensity": null, "raman_active": true, "kinetic_energy": "Ba 96%"}, {"frequency_cm-1": 131, "symmetry": "B3u (∥ a)", "relative_intensity": 0, "raman_active": false, "kinetic_energy": "Ba 98%"}, {"frequency_cm-1": 136, "symmetry": "B2u (∥ b)", "relative_intensity": 4, "raman_active": false, "kinetic_energy": "S 66%, Ba 20%"}, {"frequency_cm-1": 138, "symmetry": "B2g", "relative_intensity": null, "raman_active": true, "kinetic_energy": "Ba 63%, S 23%"}, {"frequency_cm-1": 147, "symmetry": "Au", "relative_intensity": null, "raman_active": false, "kinetic_energy": "S 84%"}, {"frequency_cm-1": 149, "symmetry": "B1u (∥ c)", "relative_intensity": 4, "raman_active": false, "kinetic_energy": "S 88%"}, {"frequency_cm-1": 150, "symmetry": "B2g", "relative_intensity": null, "raman_active": true, "kinetic_energy": "S 83%"}, {"frequency_cm-1": 150, "symmetry": "B3g", "relative_intensity": null, "raman_active": true, "kinetic_energy": "S 73%, Ba 21%"}, {"frequency_cm-1": 156, "symmetry": "B1g", "relative_intensity": null, "raman_active": true, "kinetic_energy": "Ba 55%, S 25%, V 18%"}, {"frequency_cm-1": 163, "symmetry": "B1g", "relative_intensity": null, "raman_active": true, "kinetic_energy": "S 89%"}, {"frequency_cm-1": 164, "symmetry": "B2u (∥ b)", "relative_intensity": 0, "raman_active": false, "kinetic_energy": "S 93%"}, {"frequency_cm-1": 167, "symmetry": "Ag", "relative_intensity": null, "raman_active": true, "kinetic_energy": "S 82%"}, {"frequency_cm-1": 167, "symmetry": "B3u (∥ a)", "relative_intensity": 1, "raman_active": false, "kinetic_energy": "S 86%"}, {"frequency_cm-1": 169, "symmetry": "Au", "relative_intensity": null, "raman_active": false, "kinetic_energy": "S 68%, V 27%"}, {"frequency_cm-1": 171, "symmetry": "B3g", "relative_intensity": null, "raman_active": true, "kinetic_energy": "S 73%, V 25%"}, {"frequency_cm-1": 174, "symmetry": "Ag", "relative_intensity": null, "raman_active": true, "kinetic_energy": "S 76%, V 19%"}, {"frequency_cm-1": 175, "symmetry": "B3u (∥ a)", "relative_intensity": 19, "raman_active": false, "kinetic_energy": "S 78%, V 19%"}, {"frequency_cm-1": 184, "symmetry": "B1g", "relative_intensity": null, "raman_active": true, "kinetic_energy": "F 100%"}, {"frequency_cm-1": 184, "symmetry": "Ag", "relative_intensity": null, "raman_active": true, "kinetic_energy": "F 100%"}, {"frequency_cm-1": 185, "symmetry": "B2u (∥ b)", "relative_intensity": 0, "raman_active": false, "kinetic_energy": "F 98%"}, {"frequency_cm-1": 185, "symmetry": "B3u (∥ a)", "relative_intensity": 5, "raman_active": false, "kinetic_energy": "F 98%"}, {"frequency_cm-1": 187, "symmetry": "B1u (∥ c)", "relative_intensity": 3, "raman_active": false, "kinetic_energy": "S 65%, V 22%"}, {"frequency_cm-1": 189, "symmetry": "B2g", "relative_intensity": null, "raman_active": true, "kinetic_energy": "S 76%, V 22%"}, {"frequency_cm-1": 199, "symmetry": "B2u (∥ b)", "relative_intensity": 0, "raman_active": false, "kinetic_energy": "F 90%"}, {"frequency_cm-1": 199, "symmetry": "B3u (∥ a)", "relative_intensity": 31, "raman_active": false, "kinetic_energy": "F 90%"}, {"frequency_cm-1": 201, "symmetry": "Au", "relative_intensity": null, "raman_active": false, "kinetic_energy": "F 87%"}, {"frequency_cm-1": 202, "symmetry": "B1u (∥ c)", "relative_intensity": 38, "raman_active": false, "kinetic_energy": "F 88%"}, {"frequency_cm-1": 206, "symmetry": "B3g", "relative_intensity": null, "raman_active": true, "kinetic_energy": "F 100%"}, {"frequency_cm-1": 206, "symmetry": "B2g", "relative_intensity": null, "raman_active": true, "kinetic_energy": "F 100%"}, {"frequency_cm-1": 208, "symmetry": "Au", "relative_intensity": null, "raman_active": false, "kinetic_energy": "F 81%, S 15%"}, {"frequency_cm-1": 209, "symmetry": "B1g", "relative_intensity": null, "raman_active": true, "kinetic_energy": "F 89%"}, {"frequency_cm-1": 210, "symmetry": "Ag", "relative_intensity": null, "raman_active": true, "kinetic_energy": "F 94%"}, {"frequency_cm-1": 210, "symmetry": "B1u (∥ c)", "relative_intensity": 0, "raman_active": false, "kinetic_energy": "F 85%"}, {"frequency_cm-1": 217, "symmetry": "B3g", "relative_intensity": null, "raman_active": true, "kinetic_energy": "S 97%"}, {"frequency_cm-1": 219, "symmetry": "Au", "relative_intensity": null, "raman_active": false, "kinetic_energy": "S 86%"}, {"frequency_cm-1": 227, "symmetry": "B2u (∥ b)", "relative_intensity": 12, "raman_active": false, "kinetic_energy": "S 86%"}, {"frequency_cm-1": 230, "symmetry": "B1g", "relative_intensity": null, "raman_active": true, "kinetic_energy": "S 82%"}, {"frequency_cm-1": 233, "symmetry": "Ag", "relative_intensity": null, "raman_active": true, "kinetic_energy": "F 98%"}, {"frequency_cm-1": 234, "symmetry": "B1g", "relative_intensity": null, "raman_active": true, "kinetic_energy": "F 92%"}, {"frequency_cm-1": 246, "symmetry": "B2g", "relative_intensity": null, "raman_active": true, "kinetic_energy": "F 98%"}, {"frequency_cm-1": 246, "symmetry": "B3g", "relative_intensity": null, "raman_active": true, "kinetic_energy": "F 98%"}, {"frequency_cm-1": 248, "symmetry": "B2u (∥ b)", "relative_intensity": 100, "raman_active": false, "kinetic_energy": "F 77%"}, {"frequency_cm-1": 271, "symmetry": "B3g", "relative_intensity": null, "raman_active": true, "kinetic_energy": "F 95%"}, {"frequency_cm-1": 271, "symmetry": "B2g", "relative_intensity": null, "raman_active": true, "kinetic_energy": "F 95%"}, {"frequency_cm-1": 277, "symmetry": "B1u (∥ c)", "relative_intensity": 2, "raman_active": false, "kinetic_energy": "F 96%"}, {"frequency_cm-1": 277, "symmetry": "Au", "relative_intensity": null, "raman_active": false, "kinetic_energy": "F 96%"}, {"frequency_cm-1": 305, "symmetry": "B3u (∥ a)", "relative_intensity": 7, "raman_active": false, "kinetic_energy": "S 77%, V 23%", "motion": "stretches V–S"}, {"frequency_cm-1": 305, "symmetry": "Ag", "relative_intensity": null, "raman_active": true, "kinetic_energy": "S 77%, V 23%", "motion": "stretches V–S"}, {"frequency_cm-1": 325, "symmetry": "B2g", "relative_intensity": null, "raman_active": true, "kinetic_energy": "S 74%, V 26%", "motion": "stretches V–S"}, {"frequency_cm-1": 325, "symmetry": "B1u (∥ c)", "relative_intensity": 0, "raman_active": false, "kinetic_energy": "S 75%, V 25%", "motion": "stretches V–S"}, {"frequency_cm-1": 329, "symmetry": "B3u (∥ a)", "relative_intensity": 0, "raman_active": false, "kinetic_energy": "F 87%"}, {"frequency_cm-1": 363, "symmetry": "B3u (∥ a)", "relative_intensity": 26, "raman_active": false, "kinetic_energy": "S 67%, V 33%", "motion": "stretches V–S"}, {"frequency_cm-1": 363, "symmetry": "Ag", "relative_intensity": null, "raman_active": true, "kinetic_energy": "S 67%, V 33%", "motion": "stretches V–S"}, {"frequency_cm-1": 386, "symmetry": "B2g", "relative_intensity": null, "raman_active": true, "kinetic_energy": "S 62%, V 38%", "motion": "stretches V–S"}, {"frequency_cm-1": 387, "symmetry": "B1u (∥ c)", "relative_intensity": 2, "raman_active": false, "kinetic_energy": "S 60%, V 39%", "motion": "stretches V–S"}, {"frequency_cm-1": 409, "symmetry": "B1u (∥ c)", "relative_intensity": 41, "raman_active": false, "kinetic_energy": "S 68%, V 31%", "motion": "stretches V–S"}, {"frequency_cm-1": 410, "symmetry": "B2g", "relative_intensity": null, "raman_active": true, "kinetic_energy": "S 66%, V 32%", "motion": "stretches V–S"}, {"frequency_cm-1": 439, "symmetry": "Ag", "relative_intensity": null, "raman_active": true, "kinetic_energy": "S 74%, V 25%", "motion": "stretches V–S"}, {"frequency_cm-1": 440, "symmetry": "B3u (∥ a)", "relative_intensity": 6, "raman_active": false, "kinetic_energy": "S 74%, V 25%", "motion": "stretches V–S"}, {"frequency_cm-1": 474, "symmetry": "Au", "relative_intensity": null, "raman_active": false, "kinetic_energy": "V 53%, S 46%", "motion": "stretches V–S"}, {"frequency_cm-1": 475, "symmetry": "B3g", "relative_intensity": null, "raman_active": true, "kinetic_energy": "V 53%, S 46%", "motion": "stretches V–S"}, {"frequency_cm-1": 504, "symmetry": "B2u (∥ b)", "relative_intensity": 39, "raman_active": false, "kinetic_energy": "V 51%, S 46%", "motion": "stretches V–S"}, {"frequency_cm-1": 526, "symmetry": "B1g", "relative_intensity": null, "raman_active": true, "kinetic_energy": "V 50%, S 49%", "motion": "stretches V–S"}]}, "ground_state": {"method": "r²SCAN", "program": "dft", "energy_above_hull_meV_per_atom": 0, "magnetic_order": "ferromagnetic", "kind_of_order_is_decided_in_this_method": false}, "notes_on_the_results": {"notes": ["The Born charges, as means over directions and each element's atoms, are 2.90 for Ba, 2.32 for V, −1.58 for S and −1.69 for F. A line's dipole needn't follow from the mean Born charges, since their principal values run from 1.87 to 2.72 for V, from −2.89 to −0.58 for S and from −2.28 to −1.32 for F.", "The remaining notes are on the crystal's structure and ground state.", "The magnetic order is undecided, since the lowest states are too close to rank with confidence.", "Without a U, the gap in r²SCAN of a compound with moments on an open d shell can be several times too narrow."]}, "run_times": {"this_property": ["r²SCAN finite-difference Γ-point phonons with their ground state (32 atoms, 50 k-points, spin-polarised): 42 min on 16 vCPUs (Intel Xeon).", "r²SCAN single point with Berry-phase polarisation, 27 runs (32 atoms, 72 k-points, spin-polarised): 45 s to 3.3 min each on 16 vCPUs, summing to 57 min.", "HSE06 single point (32 atoms, 12 k-points, spin-polarised): 2.2 min on 16 vCPUs (Intel Xeon).", "HSE06 DFPT permittivity and Born charges with their ground state (32 atoms, 12 k-points, further k-points of its own for the field's response, spin-polarised): 6.7 min on 32 vCPUs (AMD EPYC).", "Together these used 31 vCPU-hours."]}}